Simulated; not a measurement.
{"formula": "K2Zn(SO4)2·6H2O", "space_group": "P2_1/c", "property": "effective masses", "method": {"name": "r²SCAN without spin–orbit coupling or phonons, as the bare bands' conductivity masses, averaged over each edge's carriers at 300 K", "program": "The DFT code and BoltzTraP2 26.3.1", "known_error": "We have no test on bands as narrow as its holes', whose masses depend strongly on the functional, and whose real carriers often hop as small polarons, while in our tests the electrons' masses of 12 semiconductors were 8% off HSE06's."}, "notes": ["A carrier's mass is the harmonic mean over directions.", "The distance to the next band is the least at one k-point, among the states within 0.1 eV of the edge.", "A density-of-states mass gives the effective density of states at 300 K, and can lie under the conductivity mass where a band isn't parabolic.", "Values are capped at 50 mₑ. A heavier mass is only rough, and the interpolation's noise can make it far too light.", "Coordinates of k are in the reciprocal axes of the conventional cell.", "The remaining notes are on the crystal's structure and ground state.", "The gap in r²SCAN is typically 20 to 30% too narrow, by our tests."], "caution": "Some of these results are doubtful; see the notes after them.", "values": {"electron_mass_mₑ": 0.53, "electron_masses_by_direction_mₑ": {"at 3° from the normal to the ab plane": 0.52, "across that direction": 0.54}, "electron_density_of_states_mass_mₑ": 0.53, "effective_density_of_conduction_states_at_300_K_per_cm3": 9.7e+18, "conduction_bottom_at": "Γ", "distance_to_the_next_conduction_band_eV": 0.91, "hole_mass_mₑ": 18, "hole_masses_by_direction_mₑ": {"along c": 8.0, "along b": 26, "normal to the bc plane": "over 50"}, "hole_density_of_states_mass_mₑ": 15, "effective_density_of_valence_states_at_300_K_per_cm3": 1.5e+21, "valence_top_at": "zone-boundary point k = (0.5, 0, 0)", "distance_to_the_next_valence_band_eV": 0.0}, "structure": {"cell": {"a": 6.156, "b": 12.111, "c": 8.956, "beta": 104.42}, "sites": [["K", "4e", 0.3444, 0.1574, 0.6345], ["Zn", "2a", 0, 0, 0], ["H", "4e", -0.0027, 0.1915, 0.8563], ["H", "4e", 0.0737, 0.6011, 0.7718], ["H", "4e", 0.0922, 0.1241, 0.2542], ["H", "4e", 0.3211, 0.0876, 0.2201], ["H", "4e", 0.3293, 0.6452, 0.5274], ["H", "4e", 0.3384, 0.559, 0.3982], ["S", "4e", 0.2768, 0.6331, 0.0875], ["O", "4e", 0.0343, 0.1168, 0.8276], ["O", "4e", 0.0533, 0.6703, 0.1037], ["O", "4e", 0.1687, 0.1135, 0.1717], ["O", "4e", 0.2532, 0.5721, 0.9416], ["O", "4e", 0.2995, 0.5674, 0.4974], ["O", "4e", 0.3832, 0.5592, 0.2178], ["O", "4e", 0.4251, 0.7304, 0.0909]], "relaxed_in": "r²SCAN", "starting_structure": "a measured one from the Crystallography Open Database"}, "ground_state": {"method": "r²SCAN", "program": "dft", "energy_above_hull_meV_per_atom": 0, "magnetic_order": "none"}, "notes_on_the_results": {"notes": ["The valence band comes within 0.02 eV of its top at Γ too.", "Holes, whose edge lies at the zone-boundary point k = (0.5, 0, 0): 8.04 mₑ along c, 26.2 along b and 150 normal to the bc plane, with a harmonic mean of 17.7. Their band comes within 0.02 eV of that edge at Γ, where the gap counts as direct. Their density-of-states mass, with all bands and valleys, is 15.0 mₑ. At the edge's own wavevector, the next band lies 0.02 eV lower. Among the states within 0.1 eV of the edge, that vertical distance falls to zero.", "A check of the slopes at some points suggests that the interpolation makes the holes about 10% too heavy.", "The remaining notes are on the crystal's structure and ground state.", "Learned potentials relaxed some other structures of this formula and put them higher, and DFT didn't calculate them, so one may still be lower."]}, "run_times": {"this_property": ["r²SCAN single point with band energies, 6 runs (62 atoms, 20 k-points): from 24 s (bands at 32 k-points) to 1.9 min (bands at 320 k-points) on 16 vCPUs (AMD EPYC), summing to 5.9 min.", "BoltzTraP2, band interpolation and Boltzmann transport (62 atoms, 16 bands, 396 irreducible k-points): 14 s on 4 vCPUs (AMD EPYC).", "Together these used 96 vCPU-minutes."]}}